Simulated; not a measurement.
{"formula": "Li3Tl3PtO8", "space_group": "R-3m", "property": "band gap", "method": {"name": "HSE06, without phonons or spin–orbit coupling, but for the values that name the coupling", "program": "dft", "known_error": "We have no test on such crystals, and in our tests on nine compounds of Pd, Pt or Ir without moments, none an oxide, fluoride or chloride, HSE06 missed the measured gap by 0.3 eV on average, either way."}, "notes": ["The change that spin–orbit coupling makes to the gap is from HSE06 made self-consistent with it."], "values": {"band_gap_eV": 2.01, "gap_type": "direct", "valence_top_at": "Γ", "conduction_bottom_at": "Γ", "least_direct_gap_eV": 2.01, "band_gap_with_spin_orbit_eV": 1.85, "least_direct_gap_with_spin_orbit_eV": 1.85}, "structure": {"cell": {"a": 6.588, "c": 14.749}, "sites": [["Li", "9d", 0.5, 0, 0.5], ["Tl", "9e", 0.5, 0, 0], ["Pt", "3a", 0, 0, 0], ["O", "6c", 0, 0, 0.2491], ["O", "18h", 0.146, 0.854, 0.0762]], "relaxed_in": "r²SCAN", "starting_structure": "a guess, made by putting other elements into a known structure and scaling its cell"}, "ground_state": {"method": "r²SCAN", "program": "dft", "energy_above_hull_meV_per_atom": 32, "band_gap_eV": 1.22, "band_gap_with_spin_orbit_eV": 1.09, "magnetic_order": "none"}, "run_times": {"this_property": ["HSE06 single point with band energies (15 atoms, 80 k-points, bands at 2 k-points): 41 s on 16 vCPUs (Intel Xeon).", "HSE06 single point (15 atoms, 3×3×3 k-mesh): 9 s on 16 vCPUs (Intel Xeon).", "HSE06+SOC single point (15 atoms, 3×3×3 k-mesh): 62 s on 16 vCPUs (Intel Xeon).", "Together these used 30 vCPU-minutes."]}}